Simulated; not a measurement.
{"formula": "MnCr2Se2S2", "space_group": "F-43m", "property": "dielectric response", "method": {"name": "r²SCAN finite displacements for the vibrations and the Born charges, by forces and Berry phases, and HSE06 perturbation theory for the electronic permittivity, at 0 K, in its magnetic order", "program": "dft", "known_error": "In our tests of this method on magnetic insulators in which HSE06 gave a value, most of them with a U, the electronic permittivity was typically 5% from the measured one (12 crystals, whose mean errors reached 10%), and the static one typically 7% (15, many measured at room temperature, whose mean errors reached 21%)."}, "notes": ["Perturbation theory here doesn't take r²SCAN with spin, so the electronic permittivity is HSE06's, on the same structure.", "The indices and the reflectance, at normal incidence, hold well below the gap and above the vibrations, and the polarisability is by Clausius and Mossotti's relation.", "Tensors have x along a and y in the plane of a and b, and a Born tensor is that of the atom at its site's listed position, with a row for each direction of the field. An element's sites are numbered in the structure's order.", "The listed frequencies are harmonic, at Γ and transverse, with each degenerate set given once. Stability away from Γ wasn't calculated.", "The static permittivity is for a cell that keeps its shape, so it leaves out any part from a piezoelectric strain.", "The remaining notes are on the crystal's structure and ground state.", "r²SCAN can choose the wrong magnetic order, or give one to a crystal that really has none."], "caution": "Some of these results are doubtful; see the notes after them.", "values": {"static_permittivity": 10.7, "electronic_permittivity": 8.12, "ionic_permittivity": 2.59, "refractive_index": 2.85, "principal_refractive_indices": [2.849, 2.849, 2.849], "birefringence": 0.0, "reflectance_below_the_gap": 0.231, "electronic_polarisability_Å3_per_formula_unit": 23.5, "static_permittivity_tensor": [[10.7, 0, 0], [0, 10.7, 0], [0, 0, 10.7]], "electronic_permittivity_tensor": [[8.12, 0, 0], [0, 8.12, 0], [0, 0, 8.12]], "born_charges_e": [{"site": "Mn1", "mean": 1.85}, {"site": "Mn2", "mean": 2.39}, {"site": "Cr", "mean": 2.18, "tensor": [[2.18, 0.58, 0.58], [0.58, 2.18, 0.58], [0.58, 0.58, 2.18]]}, {"site": "Se", "mean": -1.2, "tensor": [[-1.2, -0.1, -0.1], [-0.1, -1.2, -0.1], [-0.1, -0.1, -1.2]]}, {"site": "S", "mean": -2.04, "tensor": [[-2.04, -0.11, -0.11], [-0.11, -2.04, -0.11], [-0.11, -0.11, -2.04]]}], "infrared_active_frequencies_cm-1": [113, 128, 212, 247, 267, 293, 330], "permittivity_that_each_adds": [0.14, 0.1, 0.01, 0.29, 0.05, 1.56, 0.45], "other_optical_frequencies_cm-1": [104, 152, 184, 210, 226, 271, 272, 289, 346], "highest_polar_longitudinal_frequency_cm-1": 348}, "structure": {"cell": {"a": 10.378}, "sites": [["Mn", "4a", 0, 0, 0], ["Mn", "4c", 0.25, 0.25, 0.25], ["Cr", "16e", 0.6203, 0.6203, 0.6203], ["Se", "16e", 0.8642, 0.8642, 0.8642], ["S", "16e", 0.3864, 0.3864, 0.3864]], "relaxed_in": "r²SCAN", "starting_structure": "a calculated one from the Materials Project"}, "ground_state": {"method": "r²SCAN", "program": "dft", "energy_above_hull_meV_per_atom": 11, "magnetic_order": "ferrimagnetic"}, "notes_on_the_results": {"notes": ["Of the 2.59 that the ions add to the mean permittivity, 1.56 comes from the vibration at 293 cm⁻¹ (kinetic energy 52% S and 43% Cr), 0.45 from that at 330 cm⁻¹ (60% S and 36% Cr) and 0.29 from that at 247 cm⁻¹ (41% Mn, 31% Cr, 17% S and 11% Se). The lowest vibration that adds 0.1 or more is at 113 cm⁻¹ (47% Se, 33% Mn and 14% Cr), and adds 0.14. The polar vibrations' mean frequency, weighted by what each adds and taken over inverse squares, is 240 cm⁻¹.", "The lowest optical vibration's kinetic energy is 63% Se and 29% Cr, and the highest one's 83% S and 17% Cr.", "Where the gap without exact exchange is narrow or closed, as it is here, HSE06's electronic permittivity can be far off.", "For comparison, the crystal was relaxed again and calculated wholly in PBEsol, with a U of 2.8 eV on Cr and 3.9 eV on Mn. Its volume there is 0.2% larger. Its gap on the k-mesh is then 0.71 eV. That gives a mean electronic permittivity of 10.43 and a static one of 12.5, with the lowest vibration at 96 cm⁻¹. That relaxation, and any run in PBEsol with phonons or Berry phases, count in this record's times, but not in its values.", "The remaining notes are on the crystal's structure and ground state.", "Without a U, the gap in r²SCAN of a compound with moments on an open d shell can be several times too narrow."]}, "run_times": {"this_property": ["r²SCAN finite-difference Γ-point phonons with their ground state (14 atoms, 5×5×5 k-mesh, spin-polarised): 35 min on 4 vCPUs (AMD EPYC 7R43).", "r²SCAN single point with Berry-phase polarisation, 9 runs (14 atoms, 5×5×5 k-mesh, spin-polarised): 37 s to 2.6 min each on 4 vCPUs, summing to 12 min.", "HSE06 single point (14 atoms, 3×3×3 k-mesh, spin-polarised): 40 s on 16 vCPUs (Intel Xeon).", "HSE06 DFPT permittivity and Born charges with their ground state (14 atoms, 3×3×3 k-mesh, further k-points of its own for the field's response, spin-polarised): 3.7 min on 32 vCPUs (AMD EPYC).", "PBEsol+U single point, 3 runs (14 atoms, spin-polarised): from 9 s (3×3×3 k-mesh) to 23 s (6×6×6 k-mesh) on 4 vCPUs (AMD EPYC), summing to 48 s.", "PBEsol+U relaxation (14 atoms, 4×4×4 k-mesh, spin-polarised, 4 steps): 25 s on 4 vCPUs (AMD EPYC).", "PBEsol+U single point with band energies, 2 runs (14 atoms, 5×5×5 k-mesh, spin-polarised): 19 s (bands at 6 k-points) and 33 s (bands at 33 k-points) on 4 vCPUs (AMD EPYC).", "PBEsol+U DFPT Γ-point phonons, permittivity and Born charges with their ground state (14 atoms, 5×5×5 k-mesh, further k-points of its own for the field's response, spin-polarised): 3.6 min on 16 vCPUs (Intel Xeon).", "Together these used 6.3 vCPU-hours."]}}